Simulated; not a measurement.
{"formula": "MgRh2Al2", "space_group": "P4/mbm", "property": "electric field gradients and quadrupole couplings", "method": {"name": "r²SCAN", "program": "dft", "known_error": "In our tests on 74 crystals, 83 quadrupole couplings of various elements lay typically 10% from the measured ones, and within 25% four times in five, though small ones can be far off."}, "notes": ["The gradients are for atoms at rest. Vzz is the tensor's principal value of largest size. A coupling is the size of eQVzz/h, for the isotope's tabulated quadrupole moment Q (Stone, IAEA, INDC(NDS)-0833, 2021)."], "caution": "Some of these results are doubtful; see the notes after them.", "structure": {"cell": {"a": 7.134, "c": 2.926}, "sites": [["Mg", "2a", 0, 0, 0], ["Rh", "4g", 0.1523, 0.6523, 0], ["Al", "4h", 0.3571, 0.8571, 0.5]], "relaxed_in": "r²SCAN", "starting_structure": "a calculated one from the Alexandria database"}, "values": {"sites": {"Mg": {"Vzz_1e21_V_per_m2": 3.0, "asymmetry": 0.0, "isotope": "25Mg", "quadrupole_coupling_size_MHz": 14.5, "highest_NQR_line_MHz": 4.34}, "Rh": {"Vzz_1e21_V_per_m2": -8.05, "asymmetry": 0.41}, "Al": {"Vzz_1e21_V_per_m2": -1.67, "asymmetry": 0.48, "Vzz_axis": "at right angles to c", "isotope": "27Al", "quadrupole_coupling_size_MHz": 5.92, "highest_NQR_line_MHz": 1.71}}}, "ground_state": {"method": "r²SCAN", "program": "dft", "energy_above_hull_meV_per_atom": 76, "magnetic_order": "none"}, "notes_on_the_results": {"notes": ["By Löwdin's projections, Al's p orbital along the axis of Vzz holds 0.82 electrons, and the two across it 0.80 each on average. These counts move charge from anions to cations, so they compare only between sites with like neighbours, and to about 0.03 electron. In our tests an imbalance of under 0.2 electron followed the gradient poorly.", "At Mg and Rh, a coarser mesh of k-points may change the gradient by up to a quarter, or by 0.04 × 10²¹ V/m² where it is small."]}, "run_times": {"this_property": ["r²SCAN single point with electric field gradients (10 atoms, 2,560 k-points): 7 s on 16 vCPUs (AMD EPYC).", "r²SCAN single point with electric field gradients (10 atoms, 1,274 k-points): 17 s on 4 vCPUs (AMD EPYC).", "r²SCAN single point (10 atoms, 550 k-points): 17 s on 4 vCPUs (AMD EPYC).", "Together these used 4.1 vCPU-minutes."]}}